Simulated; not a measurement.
{"formula": "SrNi3(CO3)4", "space_group": "R32", "property": "band gap and magnetic moments under pressure", "method": {"name": "r²SCAN+U (U = 2.4 eV on Ni), from cells of slightly less and more volume with the shape and atoms relaxed, at 0 K", "program": "dft", "known_error": "In our tests of r²SCAN on nine mostly stiff crystals without moments, the gap's dE/d ln V was on average 1.0 eV from the measured one and its dE/dP 7 meV per GPa, though a soft crystal's error per GPa can be many times that, and those tests say nothing of a magnet's slopes."}, "notes": ["The remaining notes are on the crystal's structure and ground state.", "In our tests on oxides of divalent Mn or Ni, the gap in r²SCAN with a U was mostly too narrow, by up to 1.8 eV.", "r²SCAN+U can choose the wrong magnetic order, or give one to a crystal that really has none."], "caution": "Some of these results are doubtful; see the notes after them.", "structure": {"cell": {"a": 9.537, "c": 7.835}, "sites": [["Sr", "3a", 0, 0, 0], ["Ni", "9d", 0.5462, 0, 0], ["C", "3b", 0, 0, 0.5], ["C", "9e", 0.4515, 0, 0.5], ["O", "9e", 0.588, 0, 0.5], ["O", "9e", 0.8648, 0, 0.5], ["O", "18f", 0.0123, 0.2118, 0.1899]], "relaxed_in": "r²SCAN+U (U = 2.4 eV on Ni)", "starting_structure": "a calculated one from the Alexandria database"}, "values": {"gap_slope_with_pressure_meV_per_GPa": 20.2, "gap_slope_with_log_volume_eV": -2.34, "least_direct_gap_slope_with_log_volume_eV": null, "log_moment_slope_with_log_volume": 0.0, "hydrostatic_bulk_modulus_GPa": 116}, "ground_state": {"method": "r²SCAN+U", "program": "dft", "energy_above_hull_meV_per_atom": 37, "band_gap_eV": 3.7, "magnetic_order": "ferrimagnetic", "kind_of_order_is_decided_in_this_method": false}, "notes_on_the_results": {"notes": ["With 2% less and more volume (steps of 0.02 in ln V), and the shape and atoms relaxed, in the same magnetic order, the pressure changes by +2.43 and −2.22 GPa, which is a bulk modulus of 116 GPa. Each 1% of volume changes a by 0.18% and c by 0.63%.", "The r²SCAN+U gap changes by +43 meV when squeezed and by −51 meV when stretched, so dE/d ln V is −2.34 eV and dE/dP is 20.2 meV per GPa.", "The least direct gap changes by +24 meV when squeezed and by −45 meV when stretched. Those make no single slope. The squeezed side alone gives a dE/d ln V of −1.22 eV and the stretched side −2.26, and neither counts as a result.", "The integral of the spin density's size, which is 0.30 μB per atom, changes by 0.00% when squeezed and by 0.00% when stretched, so d ln m/d ln V is 0.00. The net moment doesn't change.", "The remaining notes are on the crystal's structure and ground state.", "The magnetic order is undecided, since the lowest states are too close to rank with confidence.", "The gap depends on the order: in r²SCAN+U and on the same k-points, another state, with opposed spins and no net moment, has a gap that is 0.06 eV wider."]}, "run_times": {"this_property": ["r²SCAN+U relaxation in a fixed cell, 7 runs (20 atoms, 176 k-points, spin-polarised): from 44 s (2 steps) to 95 s (6 steps) on 16 vCPUs (AMD EPYC), summing to 8.3 min.", "r²SCAN+U single point with band energies, 3 runs (20 atoms, 176 k-points, spin-polarised): from 27 s to 40 s (both of those: bands at 61 k-points) on 16 vCPUs (AMD EPYC), summing to 1.7 min.", "Together these used 2.7 vCPU-hours."]}}